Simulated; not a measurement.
{"formula": "Y2BiPuO8", "space_group": "Cmmm", "property": "electric field gradients and quadrupole couplings", "method": {"name": "r²SCAN+U (U = 1 eV on Pu)", "program": "dft", "known_error": "In our tests on 74 crystals, none a known magnet or with a U, 83 quadrupole couplings lay typically 10% from the measured ones, but small ones can be far off, and in four salts with nearly degenerate d orbitals Fe's Mössbauer splittings were mostly 1.6 to 3 times too large."}, "notes": ["The gradients are for atoms at rest. Vzz is the tensor's principal value of largest size. A coupling is the size of eQVzz/h, for the isotope's tabulated quadrupole moment Q (Stone, IAEA, INDC(NDS)-0833, 2021, and for Bi arXiv:2503.19488). A site's number counts its element's sites in the structure's order. The gradients are calculated with harder PAW data than usual, which can change the gradients at elements other than Bi by about a tenth.", "Spin–orbit coupling is left out, which can move the gradients at and beside Bi and Pu. In our tests it moved some heavy elements' by next to nothing, and Bi's in Bi₂Se₃ by over half.", "The gradients are those of the magnetic state, whose order, uneven filling of the orbitals or slight distortion can give a site a gradient or an asymmetry that the structure's symmetry forbids. Where it makes a site's atoms differ, the largest is given. An NQR line leaves out the hyperfine field of that order, which would split it.", "The remaining notes are on the crystal's structure and ground state.", "r²SCAN+U can choose the wrong magnetic order, or give one to a crystal that really has none."], "caution": "Some of these results are doubtful; see the notes after them.", "values": {"sites": {"Y": {"Vzz_1e21_V_per_m2": 4.64, "asymmetry": 0.43}, "Bi": {"Vzz_1e21_V_per_m2": -23.3, "asymmetry": 0.97, "Vzz_axis": "along a (towards a neighbouring O)", "isotope": "209Bi", "quadrupole_coupling_size_MHz": 237, "highest_NQR_line_MHz": 36.4}, "Pu": {"Vzz_1e21_V_per_m2": null}, "O1": {"Vzz_1e21_V_per_m2": 11.6, "asymmetry": 0.04, "isotope": "17O", "quadrupole_coupling_size_MHz": 7.16, "highest_NQR_line_MHz": 2.15}, "O2": {"Vzz_1e21_V_per_m2": 4.29, "asymmetry": 0.08, "isotope": "17O", "quadrupole_coupling_size_MHz": 2.66, "highest_NQR_line_MHz": 0.796}, "O3": {"Vzz_1e21_V_per_m2": 8.42, "asymmetry": 0.54, "isotope": "17O", "quadrupole_coupling_size_MHz": 5.21, "highest_NQR_line_MHz": 1.49}}}, "structure": {"cell": {"a": 6.928, "b": 7.202, "c": 6.99}, "sites": [["Y", "4k", 0, 0, 0.2437], ["Bi", "2b", 0.5, 0, 0], ["Pu", "2c", 0.5, 0, 0.5], ["O", "4g", 0.2032, 0, 0], ["O", "4h", 0.2081, 0, 0.5], ["O", "8n", 0, 0.3147, 0.2424]], "relaxed_in": "r²SCAN+U (U = 1 eV on Pu)", "starting_structure": "a calculated one from the Alexandria database"}, "ground_state": {"method": "r²SCAN+U", "program": "dft", "energy_above_hull_meV_per_atom": 100, "magnetic_order": "antiferromagnetic"}, "notes_on_the_results": {"notes": ["In 10²¹ V/m², Vzz comes out as −67.1 (asymmetry 0.65) at Pu. That isn't given as a value, since the f shell may be partly filled, and this calculation can't be relied on for which of its orbitals are filled.", "By Löwdin's projections, Bi's p orbital along the axis of Vzz holds 0.54 electrons, and the two across it 0.54 each on average. These counts move charge from anions to cations, so they compare only between sites with like neighbours, and to about 0.03 electron. In our tests an imbalance of under 0.2 electron followed the gradient poorly.", "Where the asymmetry is near 1, Vzz's sign and axis say little.", "The remaining notes are on the crystal's structure and ground state.", "The ground state's moments on plutonium are the spins alone, without the orbital moments that spin–orbit coupling brings. The real moments on plutonium, and their order, may be quite different, or they may vanish.", "An order of the f orbitals strains the crystal by up to 0.5% and shifts atoms by up to 0.03 Å, which is averaged out in the structure that is given.", "The electrons with a U may settle in several states, and this is the lowest that a search found in this cell."]}, "run_times": {"this_property": ["r²SCAN+U single point with electric field gradients (24 atoms, 120 k-points, spin-polarised, 800 eV cutoff): 2.6 min on 16 vCPUs (Intel Xeon).", "r²SCAN+U single point (24 atoms, 120 k-points, spin-polarised): 19 s on 16 vCPUs (AMD EPYC).", "Together these used 46 vCPU-minutes."]}}